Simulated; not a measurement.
{"formula": "K2CuGa3Se6", "space_group": "C2/c", "property": "relaxed structure and ground state", "method": {"name": "PBE", "program": "dft", "in_general": "The crystal is relaxed with density functional theory in a plane-wave PAW code, using PBE, a GGA functional, with spin. DFT starts from a learned potential's guess (PET-MAD or PET-OMat) where that lies near the starting structure, and from the starting structure too where the guess goes far. A few collinear magnetic orders are tried wherever a moment survives, and the relaxation keeps the starting symmetry unless such an order lowers it. All this is at 0 K, for perfectly ordered crystals, without zero-point energy, spin–orbit coupling, a Hubbard U or long-range dispersion forces."}, "structure": {"cell": {"a": 11.192, "b": 11.222, "c": 21.122, "beta": 97.69}, "sites": [["K", "8f", 0.0863, 0.1931, 0.0804], ["K", "8f", 0.1713, 0.4327, 0.4194], ["Cu", "8f", 0.2509, 0.3131, 0.2501], ["Ga", "4e", 0, 0.0573, 0.25], ["Ga", "4e", 0, 0.5686, 0.25], ["Ga", "8f", 0.0333, 0.1871, 0.8804], ["Ga", "8f", 0.2176, 0.4368, 0.6208], ["Se", "8f", 0.0888, 0.2986, 0.5507], ["Se", "8f", 0.1016, 0.434, 0.1825], ["Se", "8f", 0.1139, 0.0572, 0.6804], ["Se", "8f", 0.1354, 0.1921, 0.3175], ["Se", "8f", 0.1493, 0.3169, 0.8194], ["Se", "8f", 0.1899, 0.0754, 0.9494]], "relaxed_in": "PBE", "starting_structure": "a measured one from the Crystallography Open Database", "before_relaxation": {"space_group": "C2/c", "cell": {"a": 11.031, "b": 11.05, "c": 20.808, "beta": 97.71}, "sites": [["K", "8f", 0.0847, 0.1906, 0.0797], ["K", "8f", 0.1667, 0.4371, 0.4196], ["Cu", "8f", 0.2499, 0.3129, 0.2504], ["Ga", "4e", 0, 0.0569, 0.25], ["Ga", "4e", 0, 0.5678, 0.25], ["Ga", "8f", 0.0323, 0.1871, 0.8809], ["Ga", "8f", 0.2174, 0.4381, 0.6202], ["Se", "8f", 0.0854, 0.302, 0.5499], ["Se", "8f", 0.101, 0.4343, 0.1808], ["Se", "8f", 0.1129, 0.0582, 0.6795], ["Se", "8f", 0.1355, 0.1903, 0.3184], ["Se", "8f", 0.1479, 0.3168, 0.8204], ["Se", "8f", 0.1862, 0.0725, 0.9505]]}}, "values": {"volume_Å3_per_atom": 27.39, "density_g_per_cm3": 4.17, "formation_energy_eV_per_atom": -0.811, "band_gap_eV": 1.06, "least_direct_gap_eV": 1.06, "magnetic_order": "none"}, "measured": ["Measured at an unlisted temperature: a = 11.031 Å, b = 11.050 Å, c = 20.808 Å and β = 97.71° (Ma et al., Inorganic Chemistry, 2003; COD 4313156). The relaxed volume is 4.6% larger. In the measured cell, the relaxed fractional coordinates put every atom within 0.08 Å of its measured place."], "notes_on_the_results": {"notes": ["Relaxed K₂CuGa₃Se₆: space group C2/c, 48 atoms in the primitive cell, 27.39 Å³ per atom, 4.17 g/cm³", "Neighbours: K1 and K2 have 7 Se at 3.39 to 3.73 Å [1 more Se at 4.30 Å]. Cu has 4 Se (2 at 2.44 and 2 at 2.46 Å) [CuSe₄ tetrahedron, angles 106 to 115°]. Ga1, Ga2, Ga3 and Ga4 have 4 Se at 2.43 to 2.47 Å [GaSe₄ tetrahedron, angles 103 to 117°]. Se1 and Se6 have 2 Ga at 2.47 Å (107° apart) and 3 K at 3.39 to 3.73 Å. Se2, Se3, Se4 and Se5 have 2 Ga at 2.43 to 2.46 Å, 1 Cu at 2.44 to 2.46 Å and 2 K at 3.40 to 3.50 Å. The shortest Ga–Ga distance is 3.87 Å, Cu–Ga 3.90 Å and K–K 3.94 Å.", "Formation energy: −0.811 eV per atom, from bcc K (space group Im-3m), fcc Cu (space group Fm-3m), α-Ga (space group Cmce) and trigonal Se (space group P3_121).", "Magnetism: no moments survive from a start with parallel spins.", "Band gap (PBE): 1.06 eV, direct, at Γ."]}, "run_times": {"this_calculation": ["The learned potential PET-MAD, first guess at the structure, which DFT may not use (48 atoms): 14 s on 4 vCPUs (AMD EPYC).", "PBE single point, 2 runs (48 atoms): 14 s (9 k-points, spin-polarised) and 32 s (32 k-points) on 16 vCPUs (AMD EPYC).", "PBE relaxation (48 atoms, 9 k-points, 6 steps): 18 s on 16 vCPUs (AMD EPYC).", "PBE single point with band energies, 2 runs (48 atoms, 9 k-points): 28 s (bands at 13 k-points) and 40 s (bands at 40 k-points) on 16 vCPUs (AMD EPYC).", "Together these used 36 vCPU-minutes."]}}